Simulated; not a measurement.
{"formula": "Cu2ZnGeS4", "space_group": "I-4", "property": "surface energy and band edges", "of": {"face": "(1 0 1)", "terminations": ["S, with Zn at 0.58 Å, S at 1.20 Å and Ge at 1.77 Å beneath it as cut", "Cu, with S at 0.64 Å and Cu at 1.19 Å beneath it as cut"]}, "method": {"name": "r²SCAN on a slab", "program": "dft"}, "notes": ["The cut breaks 9.6 Cu–S (2.28 to 2.30 Å) and 3.2 Zn–S (2.33 Å) bonds per nm², for the two new faces together.", "The slab's two sides differ, so its energy and stress are their means, and any pair of numbers is in the order of the terminations.", "The slab is bare and stoichiometric. A learned potential (PET-OMat) chose its cut.", "The remaining notes are on the crystal's structure and ground state.", "r²SCAN puts Cu's and Ag's filled d levels too high, so such a compound's gap is typically 0.6 to 1.1 eV too narrow, and can close."], "caution": "Some of these results are doubtful; see the notes after them.", "values": {"mean_surface_energy_J_per_m2": null, "ionisation_energy_eV": null, "electron_affinity_eV": null}, "structure": {"cell": {"a": 5.308, "c": 10.526}, "sites": [["Cu", "2a", 0, 0, 0], ["Cu", "2c", 0, 0.5, 0.25], ["Zn", "2b", 0, 0, 0.5], ["Ge", "2d", 0, 0.5, 0.75], ["S", "8g", 0.2423, 0.2501, 0.8729]], "relaxed_in": "r²SCAN", "starting_structure": "a calculated one from the Materials Cloud three-dimensional crystals database, as copied in the data set Massive Atomic Diversity", "slab": {"atoms": 40, "thickness_A": 23.7, "surface_cell": {"a": 5.31, "b": 6.46, "gamma": 114.2}}}, "ground_state": {"method": "r²SCAN", "program": "dft", "energy_above_hull_meV_per_atom": 0, "magnetic_order": "none"}, "notes_on_the_results": {"notes": ["As cut, the slab seems to have an electric field inside, from a polar cut or from charge that passes between its sides, and it wasn't relaxed. Another termination of this face needn't have one. Such a field tilts a slab's levels, and makes its energy depend on its thickness. So its figures are unreliable, and none is given as a value."], "on_the_method": {"known_error": "None applies, since it gives no value."}}, "run_times": {"this_property": ["The learned potential PET-OMat, first guess at the structure, which DFT may not use (8 atoms): 9 s on 4 vCPUs (AMD EPYC).", "The learned potential PET-OMat, screening and relaxations of candidate slabs, 4 runs (at most 128 atoms): from 36 s (1 face) to 5.2 min (14 faces) on 16 vCPUs, summing to 7.4 min.", "r²SCAN single point, 20 runs: from 13 s (16 atoms, 72 k-points) to 4.4 min (80 atoms, 54 k-points, cell with vacuum) on 16 vCPUs, summing to 23 min.", "r²SCAN single point, 5 runs: from 10 s (8 atoms, 112 k-points) to 28 s (32 atoms, 4 k-points, cell with vacuum) on 4 vCPUs (AMD EPYC), summing to 73 s.", "r²SCAN relaxation in a fixed cell, 5 runs (cell with vacuum): from 20 s (24 atoms, 9 k-points, 5 steps) to 75 s (40 atoms, 36 k-points, 4 steps) on 16 vCPUs (AMD EPYC), summing to 3.4 min.", "HSE06 single point with band energies (8 atoms, 5×5×5 k-mesh, bands at 1 k-point): 24 s on 16 vCPUs (AMD EPYC).", "r²SCAN single point with band energies, 2 runs (8 atoms, bands at 1 k-point): 6 s (4×4×4 k-mesh) and 7 s (5×5×5 k-mesh) on 4 vCPUs (AMD EPYC).", "r²SCAN single point with band energies (48 atoms, 12 k-points, bands at 20 k-points, cell with vacuum): 65 s on 16 vCPUs (AMD EPYC).", "HSE06 single point, 2 runs (cell with vacuum): 8.8 min (32 atoms, 4 k-points) and 19 min (24 atoms, 16 k-points) on 16 vCPUs.", "Together these used 17 vCPU-hours.", "These runs were for 6 cuts of its faces together."]}}